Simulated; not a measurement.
{"formula": "BaZn2Si2O7", "space_group": "Cmcm", "property": "point defect", "of": {"defect": "P on Si's site"}, "method": {"name": "r²SCAN supercell at one k-point, searched from several starting structures in PBEsol, corrected for its size, and set against HSE06's band edges", "program": "VASP 6.6.1, with our DFT code for the band edges and the permittivity, and pydefect 0.10.1 for the correction", "known_error": "Twenty donors' levels were 0.15 eV from measured ones on average, but the seven deeper than 0.1 eV were 0.4 off and the worst 1.4; formation energies were 0.5 eV off for Schottky and Frenkel pairs, nearly all in halides, and a like calculation of neutral oxygen vacancies was 0.8 eV off."}, "notes": ["Charges from +1 to −1 were calculated, in a supercell of 72 atoms whose images lie 10.1 Å apart. There, at one mean-value k-point, away from Γ, VASP relaxed ten defect structures with PBEsol, and then, with r²SCAN, the best at each charge that the defect held. A relaxation stops, often at its first step in the second functional, once it is predicted to gain under 4 meV more in the first or 8 meV in the second, and that gain is counted. One that runs out of steps may have up to 50 meV left. The size correction (after Kumagai and Oba) uses a static permittivity of 8.1 to 10.4 by axis.", "The remaining notes are on the crystal's structure and ground state.", "The gap in r²SCAN is typically 20 to 30% too narrow, by our tests."], "caution": "Some of these results are doubtful; see the notes after them.", "values": {"host_band_gap_eV": 5.27, "stable_charges": [1, -1], "transition_levels": [{"charges": "+1/-1", "above_valence_band_eV": 4.88, "below_conduction_band_eV": 0.38}], "formation_energy_with_fermi_level_at_valence_band_top_eV": {"+1": -2.72, "-1": 7.05}, "formation_energy_with_fermi_level_in_mid_gap_eV": -0.08, "growth_for_these_energies": {"favours_the_defect": "most", "chemical_potentials_from_elements_at_0_K_eV": {"P": -1.15, "Si": -2.32}, "in_equilibrium_with": ["elemental Zn", "solid Zn₂SiO₄ from the Materials Project", "solid BaZnSi₃O₈ (structure by analogy)", "solid Ba₃(PO₄)₂ from the Materials Project"]}}, "structure": {"cell": {"a": 12.96, "b": 7.838, "c": 6.625}, "sites": [["Ba", "4c", 0, 0.2335, 0.25], ["Zn", "8e", 0.2747, 0, 0], ["Si", "8g", 0.1187, 0.7962, 0.25], ["O", "4c", 0, 0.881, 0.25], ["O", "8g", 0.1929, 0.9663, 0.25], ["O", "16h", 0.1317, 0.3104, 0.5445]], "relaxed_in": "r²SCAN", "starting_structure": "a calculated one from the Materials Project"}, "ground_state": {"method": "r²SCAN", "program": "our DFT code", "energy_above_hull_meV_per_atom": 0, "magnetic_order": "none"}, "notes_on_the_results": {"notes": ["Aligned by the mean electrostatic potential, HSE06's valence-band top lies 0.90 eV below r²SCAN's, and its conduction-band bottom 0.37 eV above r²SCAN's, whose gap is 4.00 eV with the supercell's settings. Unless it is said below, a deep level stays put while those edges move, so its depth changes by that edge's shift.", "The level (+1/−1) takes more than one electron at once (negative U), and there the charge 0 lies 0.21 eV higher with its electron self-trapped (and its self-interaction taken out).", "At a charge of +1, it has 4 O at 1.52 to 1.58 Å, where Si had 4 O at 1.61 to 1.68 Å, and one Ba atom has moved 1.1 Å away from the defect's site. At a charge of −1, it has 3 O at 1.58 to 1.64 Å, where Si had 4 O at 1.61 to 1.68 Å (of which 1 O is now 2.88 Å away), and lies 0.3 Å off the site, and one O atom has moved 1.3 Å away from the defect's site.", "The following capture's numbers are only for information, and aren't settled, since one of its two states is never stable. At a charge of 0 the defect can capture a hole from the valence-band top, which frees 5.09 eV. The atoms then move, by 5.5 amu^½ Å in mass-weighted distance, and give 1.82 eV to phonons, so the emission peaks at 3.27 eV. Of that relaxation, 0.41 eV is the correction for the cell's size, mostly for the ions' polarisation beyond it. The motion and its forces are only those within the cell. By the forces that set off that motion, the phonons' mean energy is 50 meV, and so the Huang–Rhys factor is 36. That makes the band 0.71 eV wide at half its height in the cold, and 0.82 eV at 300 K. The two states' parabolas cross 1.5 eV up, which is the classical barrier to capture without light. Any error in HSE06's gap passes into these energies. This capture is at the level (+1/0), 5.09 eV above the valence-band top and 0.18 eV below the conduction-band bottom. That isn't among the levels above, since the state at a charge of 0 misses being stable by 0.21 eV where it comes nearest. In that state the electron traps itself. 31% of its orbital is on one Zn, with 30% in all on three O and 11% on another Zn nearby. The first Zn's 4 bonds to O, of 1.91 to 2.01 Å, lengthen by between 0.07 and 0.17 Å. The Zn moves 0.37 Å relative to those neighbours.", "With the Fermi level at the valence-band top, the formation energy is 2.38 eV at a charge of 0. By these runs that charge is never stable.", "O₂ is taken as no richer than at 1000 K and 1 bar, and all else is at 0 K. With the Fermi level less than 2.72 eV above the valence-band top its energy is below zero, so it would form until it had pushed the Fermi level back.", "Only the nearest neighbours are listed, so longer bonds may be left out. HSE06 often makes so wide a gap too narrow, by a few tenths of an eV or, in the widest, by over 2 eV, so levels may lie further from one edge or both than is given, and one just inside the true gap may be missed. The edges' error also passes into the formation energies of charged states, and of those with a shallow or localised carrier.", "The remaining notes are on the crystal's structure and ground state.", "The crystal's relaxation began in space group Cmc2_1 with 24 atoms in the primitive cell, and ended within 0.03 Å of the higher symmetry of space group Cmcm."]}, "run_times": {"this_property": ["Our DFT code, r²SCAN single point (24 atoms, 36 k-points): 12 s on 4 vCPUs (AMD EPYC).", "Our DFT code, HSE06 single point with band energies (24 atoms, 3×3×3 k-mesh, bands at 1 k-point): 62 s on 16 vCPUs (AMD EPYC).", "Our DFT code, r²SCAN single point with band energies (24 atoms, 64 k-points, bands at 4 k-points): 19 s on 4 vCPUs (AMD EPYC).", "Our DFT code, r²SCAN DFPT Γ-point phonons, permittivity and Born charges with their ground state (24 atoms, 36 k-points, further k-points of its own for the field's response): 44 s on 16 vCPUs (AMD EPYC).", "pydefect, finite-size charge corrections, 12 runs: 2 to 5 s each on 4 vCPUs (AMD EPYC), summing to 37 s.", "Its runs, timed or not, include those on the perfect crystal, and any on an element, but not those behind its hull of competing phases."]}}